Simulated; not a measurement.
{"formula": "La2CrO5", "space_group": "Pnma", "property": "band gap", "method": {"name": "HSE06, without phonons or spin–orbit coupling", "program": "dft", "known_error": "In our tests on 44 magnetic insulators of 3d metals, HSE06 missed the measured gap, mostly an edge of absorption, by 0.7 eV on average, and was usually too wide."}, "notes": ["HSE06's band edges were sought on its k-mesh, at points where the ground state's bands lie at or near their edges, and where its own levels pointed to a narrower gap. So a place that symmetry doesn't fix is usually taken from those bands, and is only rough.", "Excitations within a partly filled d shell can absorb light far below this gap.", "Coordinates of k are in the reciprocal axes of the conventional cell.", "The remaining notes are on the crystal's structure and ground state.", "r²SCAN+U can choose the wrong magnetic order, or give one to a crystal that really has none."], "structure": {"cell": {"a": 10.919, "b": 4.013, "c": 11.043}, "sites": [["La", "4c", 0.0875, 0.25, 0.2135], ["La", "4c", 0.1382, 0.25, 0.5597], ["Cr", "4c", 0.1991, 0.25, 0.8676], ["O", "4c", 0.0475, 0.25, 0.8199], ["O", "4c", 0.2273, 0.25, 0.0285], ["O", "4c", 0.2654, 0.25, 0.3707], ["O", "4c", 0.2929, 0.25, 0.733], ["O", "4c", 0.4885, 0.25, 0.0998]], "relaxed_in": "r²SCAN+U (U = 1 eV on Cr)", "starting_structure": "a calculated one from the Alexandria database"}, "values": {"band_gap_eV": 3.18, "gap_type": "indirect", "valence_top_at": "Γ", "conduction_bottom_at": "near k = (0, 0.4, 0)", "least_direct_gap_eV": 3.26, "least_direct_gap_at": "zone-boundary point k = (0.5, 0, 0)", "sizes_of_the_largest_moments_within_atomic_spheres_μB": {"Cr": 1.59}}, "ground_state": {"method": "r²SCAN+U", "program": "dft", "energy_above_hull_meV_per_atom": 41, "band_gap_eV": 1.67, "magnetic_order": "antiferromagnetic"}, "run_times": {"this_property": ["HSE06 single point with band energies (32 atoms, 20 k-points, bands at 8 k-points, spin-polarised): 2.0 min on 16 vCPUs (AMD EPYC)."]}}